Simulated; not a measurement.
{"formula": "KIn2Sn2Br7", "space_group": "Imm2", "property": "relaxed structure and formation energy", "method": {"name": "r²SCAN+rVV10", "program": "dft"}, "notes": ["A learned potential took the relaxation's first steps, and DFT finished it. No distortion of lower symmetry was looked for, except any that an order of spins or orbitals brings, so the crystal may be unstable against one.", "The values with spin–orbit coupling rest on a further run, with no atom moved. All the others leave it out.", "The hull is built from a list of measured and predicted phases of these elements, in the same method. Most of those were relaxed by a learned potential and then loosely by DFT, which in a few left the potential's cell as it was.", "A label such as Br1 counts that element's sites, in the structure's order.", "The formation energy is relative to bcc K, fcc In, grey Sn and solid Br₂.", "Our list of phases has no other structure of this formula, so none was compared.", "The gap of a halide in r²SCAN+rVV10 is typically 25 to 35% too narrow, by our tests.", "With spin–orbit coupling a gap in r²SCAN+rVV10 is usually too narrow, so it needn't be nearer the real one than the gap without."], "structure": {"cell": {"a": 5.749, "b": 23.985, "c": 6.373}, "sites": [["K", "2a", 0, 0, 0], ["In", "4d", 0, 0.2917, 0.519], ["Sn", "4d", 0, 0.3849, 0.9097], ["Br", "2b", 0, 0.5, 0.7986], ["Br", "4d", 0, 0.1134, 0.3624], ["Br", "4d", 0, 0.2635, 0.0645], ["Br", "4d", 0, 0.415, 0.3182]], "relaxed_in": "r²SCAN+rVV10", "before_relaxation": {"source": "a calculated one from the Alexandria database", "space_group": "Imm2", "cell": {"a": 5.77, "b": 24.969, "c": 6.575}, "sites": [["K", "2a", 0, 0, 0], ["In", "4d", 0, 0.2927, 0.4959], ["Sn", "4d", 0, 0.3872, 0.9016], ["Br", "2b", 0, 0.5, 0.7885], ["Br", "4d", 0, 0.1132, 0.3199], ["Br", "4d", 0, 0.2678, 0.0382], ["Br", "4d", 0, 0.4147, 0.3028]]}}, "values": {"formation_energy_eV_per_atom": -0.928, "energy_above_hull_meV_per_atom": 89, "cohesive_energy_eV_per_atom": 2.89, "band_gap_eV": 1.72, "gap_is_direct": true, "least_direct_gap_eV": 1.72, "density_g_per_cm3": 4.03, "volume_Å3_per_atom": 36.61, "magnetic_order": "none", "formation_energy_with_spin_orbit_eV_per_atom": -0.919, "band_gap_with_spin_orbit_eV": 1.54, "least_direct_gap_with_spin_orbit_eV": 1.54, "dimensions_of_bonding": 3, "is_polar": true, "nearest_neighbours_Å": {"Sn–Br": 2.7, "In–Br": 2.97, "K–Br": 3.45}, "neighbours": {"K": "8 Br (2 at 3.45, 2 at 3.57 and 4 at 3.71 Å)", "In": "5 Br at 2.97 to 3.54 Å and 1 Sn at 3.35 Å", "Sn": "5 Br at 2.70 to 3.08 Å and 1 In at 3.35 Å", "Br1": "2 Sn at 2.85 Å (151° apart) and 2 K at 3.45 Å", "Br2": "2 Sn at 2.89 Å (168° apart) and 1 K at 3.57 Å", "Br3": "4 In (1 at 2.97, 2 at 3.18 and 1 at 3.54 Å) and 1 Sn at 3.08 Å", "Br4": "1 Sn at 2.70 Å, 1 In at 3.22 Å (Sn–Br–In 98°) and 2 K at 3.71 Å"}, "lowest_mixture_of_other_formulas": [{"formula": "InBr3", "space_group": "C2/m", "share_of_atoms": 0.4, "formation_energy_eV_per_atom": -1.007, "structure_is_from": "the Materials Project"}, {"formula": "KInBr3", "space_group": "P-3", "share_of_atoms": 0.333, "formation_energy_eV_per_atom": -1.383, "structure_is_from": "the Materials Project"}, {"formula": "KSn2Br5", "space_group": "I4/mcm", "share_of_atoms": 0.133, "formation_energy_eV_per_atom": -1.143, "structure_is_from": "the Materials Project"}, {"formula": "Sn", "share_of_atoms": 0.133}], "energy_above_that_mixture_meV_per_atom": 89}, "notes_on_the_results": {"notes": ["Through its 5 Br, In shares edges with 4 In and 1 Sn, and corners with 4 In (In–Br–In 130 to 156°) and 3 Sn. Through its 5 Br, Sn shares an edge with 1 In, and corners with 3 In and 3 Sn (Sn–Br–Sn 151 to 168°). That count leaves out K.", "No moments survive from a start with parallel spins.", "The band gap is direct, at the zone-boundary point k = (0.5, 0.5, 0.5). The valence bands are as high at the zone-boundary point k = (0.5, 0, 0.5), to within 0.01 eV. Here k is in the reciprocal axes of the conventional cell."], "on_the_method": {"known_error": "On compounds with a large volume per atom in our tests, it missed measured formation enthalpies by 0.06 eV per atom and volumes by 1.7% on average. Its competing phases and elements may have used any of our builds. Put on one zero, their energies agreed within 0.13 meV per atom in nine of ten, but about one magnetic run in fifty ended in another state."}}, "run_times": {"relaxation_and_ground_state": ["The learned potential PET-MAD, first guess at the structure, which DFT may not use (12 atoms): 13 s on 4 vCPUs (Intel Xeon).", "r²SCAN+rVV10 single point, 2 runs (12 atoms): 8 s (15 k-points) and 28 s (25 k-points, spin-polarised) on 4 vCPUs (Intel Xeon).", "r²SCAN+rVV10 relaxation, 2 runs (12 atoms): 20 s (25 k-points, 10 steps) and 26 s (100 k-points, 5 steps) on 16 vCPUs (Intel Xeon).", "r²SCAN+rVV10 single point with band energies, 2 runs (12 atoms, 25 k-points): 13 s (bands at 60 k-points) and 14 s (bands at 36 k-points) on 16 vCPUs (Intel Xeon).", "r²SCAN+rVV10+SOC single point with band energies, 2 runs (12 atoms, 15 k-points): 27 s (bands at 13 k-points) and 33 s (with a search for the band edges over many further k-points) on 16 vCPUs (Intel Xeon).", "Together these used 39 vCPU-minutes."]}}